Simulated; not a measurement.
{"formula": "Y4Mg3Fe2", "space_group": "P2/m", "property": "relaxed structure and formation energy", "method": {"name": "r²SCAN", "program": "dft", "known_error": "On magnetic metals in our tests, it missed measured formation enthalpies by 0.08 eV per atom and volumes by 2% on average. Its competing phases and elements may have used any of our builds. Put on one zero, their energies agreed within 0.13 meV per atom in nine of ten, but about one magnetic run in fifty ended in another state."}, "notes": ["A learned potential took the relaxation's first steps, and DFT finished it. No distortion of lower symmetry was looked for, except any that an order of spins or orbitals brings, so the crystal may be unstable against one.", "The hull is built from a list of measured and predicted phases of these elements, in the same method. Most of those were relaxed by a learned potential and then loosely by DFT, which in a few left the potential's cell as it was.", "In our tests the cohesive energies of 22 transition metals missed by 0.4 eV per atom on average, and a compound carries its elements' errors in proportion.", "The states at the Fermi level are averaged over about 0.1 eV.", "A label such as Y1 counts that element's sites, in the structure's order.", "The formation energy is relative to hcp Y (ferromagnetic in r²SCAN, unlike the real metal; the moments lower that metal by about 40 meV per Y atom), hcp Mg and ferromagnetic bcc Fe.", "Our list of phases has no other structure of this formula, so none was compared.", "r²SCAN puts the magnetic metals Cr, Fe and Co too low in energy beside many of their compounds, so one that has been made can seem unstable, most of all where that element is among its competing phases. In our tests, the formation energies of CoSb, Co₂P, Zr₂Co, HfCo₂, FeGe, FeSi and Cr₃Si lay about 0.1 to 0.2 eV per atom above measured ones, but those of Pt's alloys with Cr or Fe (CrPt₃, FePt, FePt₃ and Fe₃Pt) lay about as far below.", "r²SCAN can give a metal moments that are too large, or that the real one lacks, and can choose the wrong order."], "values": {"formation_energy_eV_per_atom": -0.002, "energy_above_hull_meV_per_atom": 77, "cohesive_energy_eV_per_atom": 3.44, "band_gap_eV": 0.0, "states_at_fermi_level_per_eV_per_atom": 0.75, "unenhanced_sommerfeld_coefficient_mJ_per_K2_per_mol_of_atoms": 1.78, "density_g_per_cm3": 4.03, "volume_Å3_per_atom": 24.75, "magnetic_order": "ferromagnetic", "kind_of_order_is_decided_in_this_method": true, "net_moment_μB_per_formula_unit": 2.93, "dimensions_of_bonding": 3, "is_polar": false, "nearest_neighbours_Å": {"Fe–Fe": 2.19, "Y–Fe": 2.8, "Mg–Fe": 3.1}, "neighbours": {"Y1": "2 Fe at 2.80 Å (85° apart), 6 Mg (2 at 3.21, 2 at 3.32 and 2 at 3.45 Å) and 1 Y at 3.49 Å", "Y2": "4 Fe (2 at 2.93 and 2 at 2.96 Å), 6 Mg (2 at 3.42, 2 at 3.43 and 2 at 3.51 Å) and 4 Y (1 at 3.71, 1 at 3.73 and 2 at 3.79 Å)", "Mg1": "2 Fe at 3.10 Å and 8 Y (4 at 3.21 and 4 at 3.42 Å)", "Mg2": "1 Fe at 3.14 Å, 1 Mg at 3.19 Å and 8 Y at 3.32 to 3.51 Å", "Fe": "1 Fe at 2.19 Å, 6 Y (2 at 2.80, 2 at 2.93 and 2 at 2.96 Å) and 2 Mg at 3.10 and 3.14 Å"}, "lowest_mixture_of_other_formulas": [{"formula": "YMg", "space_group": "Pm-3m", "share_of_atoms": 0.667, "formation_energy_eV_per_atom": -0.112, "structure_is_from": "the Materials Project"}, {"formula": "Y6Fe23", "space_group": "Fm-3m", "share_of_atoms": 0.28, "formation_energy_eV_per_atom": -0.017, "structure_is_from": "the Materials Project"}, {"formula": "Y", "share_of_atoms": 0.053}], "energy_above_that_mixture_meV_per_atom": 77}, "structure": {"cell": {"a": 7.581, "b": 3.79, "c": 8.232, "beta": 109.67}, "sites": [["Y", "2m", 0.0926, 0, 0.7248], ["Y", "2m", 0.3912, 0, 0.1859], ["Mg", "1b", 0, 0.5, 0], ["Mg", "2n", 0.2911, 0.5, 0.5037], ["Fe", "2n", 0.3602, 0.5, 0.9016]], "relaxed_in": "r²SCAN", "before_relaxation": {"source": "a calculated one from the Open Quantum Materials Database", "space_group": "P2/m", "cell": {"a": 7.486, "b": 3.777, "c": 8.177, "beta": 109.79}, "sites": [["Y", "2m", 0.0936, 0, 0.7265], ["Y", "2m", 0.3907, 0, 0.1862], ["Mg", "1b", 0, 0.5, 0], ["Mg", "2n", 0.2906, 0.5, 0.5041], ["Fe", "2n", 0.362, 0.5, 0.9015]]}}, "run_times": {"relaxation_and_ground_state": ["The learned potential PET-OMat, first guess at the structure, which DFT may not use (9 atoms): 12 s on 4 vCPUs (AMD EPYC).", "r²SCAN single point, 2 runs (9 atoms): 12 s (210 k-points, light settings) and 16 s (48 k-points, spin-polarised) on 4 vCPUs (AMD EPYC).", "r²SCAN single point, 33 runs (spin-polarised): from 11 s (9 atoms, 210 k-points, light settings) to 57 s (36 atoms, 60 k-points, light settings) on 16 vCPUs (AMD EPYC), summing to 12 min.", "r²SCAN relaxation, 2 runs (spin-polarised, 5 steps): 25 s (9 atoms, 180 k-points) and 67 s (18 atoms, 210 k-points) on 16 vCPUs (AMD EPYC).", "r²SCAN single point with band energies (9 atoms, 420 k-points, bands at 306 k-points, spin-polarised): 34 s on 16 vCPUs (AMD EPYC).", "Together these used 3.7 vCPU-hours."]}}